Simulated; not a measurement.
{"formula": "Cs3ScPu2Te6", "space_group": "C2/m", "property": "electric field gradients and quadrupole couplings", "method": {"name": "r²SCAN+rVV10", "program": "dft", "known_error": "In our tests on 74 crystals, none a known magnet or with a U, 83 quadrupole couplings lay typically 10% from the measured ones, but small ones can be far off, and in four salts with nearly degenerate d orbitals Fe's Mössbauer splittings were mostly 1.6 to 3 times too large."}, "notes": ["The gradients are for atoms at rest. Vzz is the tensor's principal value of largest size. A coupling is the size of eQVzz/h, for the isotope's tabulated quadrupole moment Q (Stone, IAEA, INDC(NDS)-0833, 2021). A site's number counts its element's sites in the structure's order.", "Spin–orbit coupling is left out, which can move the gradients at and beside Pu and Te. In our tests it moved some heavy elements' by next to nothing, and Bi's in Bi₂Se₃ by over half.", "The gradients are those of the magnetic state, whose order, uneven filling of the orbitals or slight distortion can give a site a gradient or an asymmetry that the structure's symmetry forbids. Where it makes a site's atoms differ, the largest is given. An NQR line leaves out the hyperfine field of that order, which would split it.", "The remaining notes are on the crystal's structure and ground state.", "A partly filled 5f shell has several states in r²SCAN, and a calculation can end in one that is up to 0.1 eV per atom above the lowest, with another gap and another ranking of the magnetic orders.", "With moments on an open 5f shell, the gap in r²SCAN+rVV10 was typically one to two thirds of HSE06's in our tests, both without spin–orbit coupling, which may narrow them.", "r²SCAN+rVV10 can choose the wrong magnetic order, or give one to a crystal that really has none."], "caution": "The crystal's structure or ground state is in some doubt; see the notes after the results.", "structure": {"cell": {"a": 7.799, "b": 13.68, "c": 9.18, "beta": 106.79}, "sites": [["Cs", "2a", 0, 0, 0], ["Cs", "4g", 0, 0.3273, 0], ["Sc", "2d", 0, 0.5, 0.5], ["Pu", "4h", 0, 0.1659, 0.5], ["Te", "4i", 0.2461, 0, 0.691], ["Te", "8j", 0.2206, 0.3417, 0.6876]], "relaxed_in": "r²SCAN+rVV10", "starting_structure": "a calculated one from the Alexandria database"}, "values": {"sites": {"Cs1": {"Vzz_1e21_V_per_m2": -10.7, "asymmetry": 0.01, "isotope": "133Cs", "quadrupole_coupling_size_MHz": 0.885, "highest_NQR_line_MHz": 0.19}, "Cs2": {"Vzz_1e21_V_per_m2": -10.4, "asymmetry": 0.08, "isotope": "133Cs", "quadrupole_coupling_size_MHz": 0.866, "highest_NQR_line_MHz": 0.185}, "Sc": {"Vzz_1e21_V_per_m2": 0.26, "asymmetry": 0.36, "Vzz_axis": "at 78° to its shortest bond (to Te)", "isotope": "45Sc", "quadrupole_coupling_size_MHz": 1.37, "highest_NQR_line_MHz": 0.289}, "Pu": {"Vzz_1e21_V_per_m2": null}, "Te1": {"Vzz_1e21_V_per_m2": 6.42, "asymmetry": 0.68}, "Te2": {"Vzz_1e21_V_per_m2": 4.87, "asymmetry": 0.27}}}, "ground_state": {"method": "r²SCAN+rVV10", "program": "dft", "energy_above_hull_meV_per_atom": 8, "magnetic_order": "antiferromagnetic"}, "notes_on_the_results": {"notes": ["In 10²¹ V/m², Vzz comes out as +11.2 (asymmetry 0.12) at Pu. That isn't given as a value, since the f shell may be partly filled, and this calculation can't be relied on for which of its orbitals are filled.", "The remaining notes are on the crystal's structure and ground state.", "The ground state's moments on plutonium are the spins alone, without the orbital moments that spin–orbit coupling brings. The real moments on plutonium, and their order, may be quite different, or they may vanish.", "The ground state's band edges weren't searched for again with spin–orbit coupling, so its gap with that may be too wide."]}, "run_times": {"this_property": ["r²SCAN+rVV10 single point with electric field gradients (24 atoms, 48 k-points, spin-polarised): 3.3 min on 16 vCPUs (Intel Xeon)."]}}